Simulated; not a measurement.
{"formula": "Na2MnGe2Se6", "space_group": "I4/mcm", "property": "relaxed structure and ground state", "method": {"name": "rVV10", "program": "VASP 6.6.1", "in_general": "The crystal is relaxed with density functional theory in VASP, a plane-wave PAW code, using rVV10, a nonlocal van der Waals functional, with spin. DFT starts from a learned potential's guess (PET-MAD or PET-OMat) where that lies near the starting structure, and from the starting structure too where the guess goes far. A few collinear magnetic orders are tried wherever a moment survives, and the relaxation keeps the starting symmetry unless such an order lowers it. All this is at 0 K, for perfectly ordered crystals, without zero-point energy, spin–orbit coupling or a Hubbard U. VASP gives the energies, forces and stresses, and our own optimiser moves the atoms and the cell, with the stress corrected for the finite cutoff.", "caveats": ["This functional's exchange is a GGA's, which makes a magnetic insulator's gap far too narrow, or closes it. In our test rev-vdW-DF2 gave NiCl₂ 1.0 eV, where HSE06 gave 4.2."]}, "notes": ["This functional's exchange is a GGA's, which makes a magnetic insulator's gap far too narrow, or closes it. In our test rev-vdW-DF2 gave NiCl₂ 1.0 eV, where HSE06 gave 4.2."], "values": {"volume_Å3_per_atom": 26.69, "density_g_per_cm3": 4.07, "formation_energy_eV_per_atom": -0.529, "band_gap_eV": 0.82, "least_direct_gap_eV": 0.85, "magnetic_order": "antiferromagnetic", "net_spin_moment_μB_per_formula_unit": 0.0, "largest_atomic_spin_moment_μB": 4.08}, "structure": {"cell": {"a": 7.833, "c": 19.146}, "sites": [["Na", "8f", 0, 0, 0.1161], ["Mn", "4b", 0, 0.5, 0.25], ["Ge", "8g", 0, 0.5, 0.0852], ["Se", "8h", 0.1676, 0.6676, 0], ["Se", "16l", 0.1732, 0.6732, 0.3387]], "relaxed_in": "rVV10", "starting_structure": "a measured one from the Crystallography Open Database", "before_relaxation": {"space_group": "I4/mcm", "cell": {"a": 7.772, "c": 19.077}, "sites": [["Na", "8f", 0, 0, 0.113], ["Mn", "4b", 0, 0.5, 0.25], ["Ge", "8g", 0, 0.5, 0.0842], ["Se", "8h", 0.1624, 0.6624, 0], ["Se", "16l", 0.1705, 0.6705, 0.3423]]}}, "measured": ["Measured at 153 K: a = 7.772 Å and c = 19.077 Å (Zhou et al., Journal of Materials Chemistry C, 2016; COD 7235124). The relaxed volume is 1.9% larger. In the measured cell, the relaxed fractional coordinates put every atom within 0.08 Å of its measured place."], "notes_on_the_results": {"notes": ["Relaxed Na₂MnGe₂Se₆: space group I4/mcm, 22 atoms in the primitive cell, 26.69 Å³ per atom, 4.07 g/cm³", "Neighbours: Na has 8 Se (4 at 3.02 and 4 at 3.67 Å). Mn has 4 Se at 2.56 Å [MnSe₄ tetrahedron, angles 97 to 116°]. Ge has 4 Se (2 at 2.41 and 2 at 2.47 Å) [GeSe₄ tetrahedron, angles 97 to 114°]. Se1 has 2 Ge at 2.47 Å (83° apart) and 4 Na at 3.67 Å. Se2 has 1 Ge at 2.41 Å, 1 Mn at 2.56 Å (Ge–Se–Mn 79°) and 2 Na at 3.02 Å. The shortest Mn–Ge distance is 3.16 Å, Ge–Ge 3.26 Å and Na–Ge 3.96 Å.", "DFT ends in this structure both from the starting structure and from a learned potential's guess.", "Formation energy: −0.529 eV per atom, from bcc Na (space group Im-3m), antiferromagnetic γ-Mn (space group I4/mmm, not its usual form), Ge (space group Fd-3m) and trigonal Se (space group P3_121).", "Magnetism: antiferromagnetic, with no net moment. Spins are opposed in all of the Mn–Mn pairs at 5.54 Å and in none at 7.83 Å. The spins form alternating (100) layers, 3.9 Å apart. The moments within atomic spheres, whose radii are about 0.4 of each atom's shortest bond and so grow with it, are Mn ±4.08 μB.", "This is the lowest state found from seven collinear starts. On the structure relaxed from parallel spins, rougher runs with fewer k-points give the states these energies in meV per Mn, by the share of Mn–Mn pairs that are opposed: this order (all at 5.54 Å and none at 9.57 Å), −19.1; half at 5.54 Å and half at 9.57 Å, −17.3; none at 5.54 Å and all at 9.57 Å, −15.2; half at 5.54 Å and all at 9.57 Å, −12.3; parallel, 0. With the full k-points, and relaxed only where that promised a gain, this state lies 22 meV per Mn below parallel spins. Relaxing this order promised next to no gain, so its structure is the one to which the parallel start relaxed. The list leaves out further states, from −11.6 up.", "Band gap (rVV10): 0.82 eV, indirect. The least direct gap is 0.85 eV. That is in the zone of the magnetic cell, which is twice as large as the crystal's primitive cell and folds its bands."]}, "run_times": {"this_calculation": ["VASP, rVV10 single point, 15 runs (spin-polarised): from 64 s (22 atoms, 9 k-points, light settings) to 11 min (44 atoms, 16 k-points, light settings) on 32 vCPUs, summing to 74 min.", "The learned potential PET-OMat, finite-difference Hessian to precondition DFT's relaxation, 2 runs (22 atoms): 8 to 10 s each on 4 vCPUs (AMD EPYC).", "VASP, rVV10 relaxation, 2 runs (22 atoms, spin-polarised, 4 steps): 5.5 min (9 k-points) and 11 min (16 k-points) on 32 vCPUs.", "VASP, rVV10 single point with band energies (44 atoms, 16 k-points, bands at 53 k-points, spin-polarised): 60 min on 32 vCPUs (AMD EPYC).", "Together these used 81 vCPU-hours."]}}